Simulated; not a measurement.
{"formula": "RbNdMo2O8", "space_group": "Pbcn", "property": "point defect", "of": {"defect": "interstitial H"}, "method": {"name": "HSE06 supercell at one k-point, with the atoms held where r²SCAN left them after a search in PBEsol, and corrected for its size", "program": "VASP 6.6.1, with our DFT code for the band gap and the permittivities, and pydefect 0.10.1 for the correction"}, "notes": ["Charges from +1 to −1 were calculated, in a supercell of 96 atoms whose images lie 9.8 Å apart. There, at one mean-value k-point, away from Γ, VASP relaxed eleven defect structures with PBEsol, and then, with r²SCAN, the best at each charge that the defect held. A relaxation stops, often at its first step in the second functional, once it is predicted to gain under 4 meV more in the first or 8 meV in the second, and that gain is counted. One that runs out of steps may have up to 50 meV left. The size correction (after Kumagai and Oba) uses a static permittivity taken as 6.3 to 10.4 by axis. In our DFT code's perturbation theory with r²SCAN a polar vibration is too near zero in frequency to fix the permittivity, and that vibration is taken as real and very soft.", "Only its likeliest places were calculated, so a lower one may have been missed. Only the nearest neighbours are listed, so longer bonds may be left out.", "The remaining notes are on the crystal's structure and ground state.", "Nd is calculated as trivalent, with its 4f electrons held in the core, so their moment and levels are left out. Its PAW file is pslibrary's, regenerated with an added f projector that was set by agreement with VASP.", "The gap in r²SCAN is usually too narrow, but the 4f levels that are left out, above all Pr's and Tb's, can really lie inside a wide gap, and make the real one narrower still."], "caution": "Some of these results are doubtful; see the notes after them.", "structure": {"cell": {"a": 5.184, "b": 19.056, "c": 8.261}, "sites": [["Rb", "4c", 0, 0.2299, 0.25], ["Nd", "4c", 0, 0.9933, 0.25], ["Mo", "8d", 0.0197, 0.3995, 0.5158], ["O", "8d", 0.1034, 0.3156, 0.9748], ["O", "8d", 0.2348, 0.4091, 0.683], ["O", "8d", 0.2205, 0.4015, 0.3431], ["O", "8d", 0.2452, 0.4629, 0.0011]], "relaxed_in": "r²SCAN", "starting_structure": "a measured one from the Crystallography Open Database"}, "values": {"host_band_gap_eV": 5.13, "stable_charges": [1, 0, -1], "transition_levels": [{"charges": "+1/0", "above_valence_band_eV": 3.82, "below_conduction_band_eV": 1.31}, {"charges": "0/-1", "above_valence_band_eV": 4.83, "below_conduction_band_eV": 0.3}]}, "ground_state": {"method": "r²SCAN", "program": "our DFT code", "energy_above_hull_meV_per_atom": 0, "magnetic_order_without_4f_moments": "none"}, "notes_on_the_results": {"notes": ["VASP then ran HSE06 on three of the defect's structures and on the perfect cell, with the atoms held. Those are the states that were stable in r²SCAN or might become so, and the hybrid hasn't tested any other charge. The valence-band top is the perfect cell's highest level, moved by r²SCAN's step from its k-point to the true top, and the gap of 5.1 eV is HSE06's by our DFT code. The 4f electrons of Nd are held in the core, so any band edge, level or trapping that they would bring is left out.", "As the Fermi level rises through the gap, the defect's charge goes from +1 to 0, then −1. (+1/0) lies 3.82 eV above the valence-band top and 1.31 eV below the conduction-band bottom. (0/−1) lies 4.83 eV above the valence-band top and 0.30 eV below the conduction-band bottom.", "Counting from the valence-band top, the study from r²SCAN's energies, in the same gap, has (+1/0) at 3.93 eV; (0/−1) at 4.48 eV.", "At a charge of +1, it has 1 O at 1.02 Å, and one O atom has moved 0.7 Å towards it. At a charge of 0, with one unpaired electron and 85% of the atoms' spin on one Mo, it has 1 O at 0.98 Å. At a charge of −1, it has 1 Mo at 1.83 Å, 2 O at 2.22 Å and 2 Nd at 2.52 Å.", "At a charge of −1, HSE06 leaves a force of 0.8 eV/Å, net of any in the perfect cell, on an atom, so that state might gain up to some tenths of an eV by relaxing.", "In the study in r²SCAN, the last electron at a charge of −1 is bound hardly more deeply, if at all, than one that traps itself in the perfect crystal, which gains 0.72 eV with its self-interaction avoided. So it may belong or pass to the host, and that charge may not be stable. In such a compound of Mo, HSE06's gap may be too wide as well as too narrow, and the levels' depths err with it."], "on_the_method": {"known_error": "This sort of defect wasn't checked systematically, but donors' levels deeper than 0.1 eV were 0.3 eV from measured ones on average, and anion vacancies' 0.5 eV."}}, "run_times": {"this_property": ["Our DFT code, r²SCAN single point (48 atoms, 12 k-points): 31 s on 4 vCPUs (AMD EPYC).", "Our DFT code, HSE06 single point with band energies (48 atoms, 8 k-points, bands at 1 k-point): 2.8 min on 32 vCPUs (AMD EPYC).", "Our DFT code, r²SCAN single point with band energies (48 atoms, 24 k-points, bands at 4 k-points): 17 s on 16 vCPUs (AMD EPYC).", "Our DFT code, r²SCAN DFPT Γ-point phonons, permittivity and Born charges with their ground state (48 atoms, 12 k-points): 29 min on 16 vCPUs (AMD EPYC).", "pydefect, finite-size charge corrections, 13 runs: 2 to 3 s each on 4 vCPUs (AMD EPYC), summing to 35 s.", "Its runs, timed or not, include those on the perfect crystal, and the semilocal search for the defect's structures."]}}